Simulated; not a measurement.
{"formula": "OsSbSe", "space_group": "P2_1/c", "property": "point defect", "of": {"defect": "interstitial H"}, "method": {"name": "HSE06 supercell at one k-point, with the atoms held where r²SCAN left them after a search in PBEsol, and corrected for its size", "program": "VASP 6.6.1, with our DFT code for the band gap and the permittivities, and pydefect 0.10.1 for the correction"}, "notes": ["Charges from +1 to −1 were calculated, in a supercell of 48 atoms whose images lie 9.5 Å apart. There, at one mean-value k-point, away from Γ, VASP relaxed 15 defect structures with PBEsol, and then, with r²SCAN, the best at each charge that the defect held. A relaxation stops, often at its first step in the second functional, once it is predicted to gain under 4 meV more in the first or 8 meV in the second, and that gain is counted. One that runs out of steps may have up to 50 meV left. The size correction (after Kumagai and Oba) uses a static permittivity of 24 to 26 by axis.", "This method has missed carriers that trap themselves on low-spin Co in its oxides, so it may miss one on Os here, and a level near a band edge may in truth be deeper.", "Only its likeliest places were calculated, so a lower one may have been missed. Only the nearest neighbours are listed, so longer bonds may be left out.", "The remaining notes are on the crystal's structure and ground state.", "The gap in r²SCAN is typically 20 to 30% too narrow, by our tests.", "With spin–orbit coupling a gap in r²SCAN is usually too narrow, so it needn't be nearer the real one than the gap without."], "caution": "Some of these results are doubtful; see the notes after them.", "values": {"host_band_gap_eV": 1.79, "stable_charges": [1, 0, -1], "transition_levels": [{"charges": "+1/0", "above_valence_band_eV": 1.27, "below_conduction_band_eV": 0.52}, {"charges": "0/-1", "above_valence_band_eV": 1.27, "below_conduction_band_eV": 0.52}]}, "structure": {"cell": {"a": 6.414, "b": 6.338, "c": 6.454, "beta": 112.8}, "sites": [["Os", "4e", 0.2131, 0.0053, 0.2001], ["Sb", "4e", 0.3553, 0.635, 0.121], ["Se", "4e", 0.1502, 0.1331, 0.8175]], "relaxed_in": "r²SCAN", "starting_structure": "a calculated one from the Materials Project"}, "ground_state": {"method": "r²SCAN", "program": "our DFT code", "energy_above_hull_meV_per_atom": 0, "magnetic_order": "none"}, "notes_on_the_results": {"notes": ["VASP then ran HSE06 on three of the defect's structures and on the perfect cell, with the atoms held. Those are the states that were stable in r²SCAN or might become so, and the hybrid hasn't tested any other charge. The valence-band top is the perfect cell's highest level, moved by r²SCAN's step from its k-point to the true top, and the gap of 1.8 eV is HSE06's by our DFT code. These values leave out spin–orbit coupling, which narrows the ground state's gap by 0.12 eV.", "As the Fermi level rises through the gap, the defect's charge goes from +1 to 0, then −1. (+1/0) lies 1.27 eV above the valence-band top and 0.52 eV below the conduction-band bottom. (0/−1) lies 1.27 eV above the valence-band top and 0.52 eV below the conduction-band bottom.", "Counting from the valence-band top, the study from r²SCAN's energies, in the same gap, has (+1/0) at 1.33 eV; (0/−1) at 1.35 eV.", "At a charge of +1, it has 1 Os at 1.61 Å. At a charge of 0, with one unpaired electron and 56% of the atoms' spin on two Os, it has 1 Os at 1.60 Å. At a charge of −1, it has 1 Os at 1.59 Å.", "The charge 0 is stable by only 0.01 eV, which is within this method's error, so it may not be stable at all."], "on_the_method": {"known_error": "This sort of defect wasn't checked systematically, but donors' levels deeper than 0.1 eV were 0.3 eV from measured ones on average, and anion vacancies' 0.5 eV."}}, "run_times": {"this_property": ["Our DFT code, r²SCAN single point (12 atoms, 40 k-points): 10 s on 4 vCPUs (Intel Xeon).", "Our DFT code, HSE06 single point with band energies (12 atoms, 72 k-points, bands at 7 k-points): 4.8 min on 16 vCPUs (Intel Xeon).", "Our DFT code, r²SCAN single point with band energies (12 atoms, 80 k-points, bands at 4 k-points): 17 s on 4 vCPUs (Intel Xeon).", "Our DFT code, r²SCAN DFPT Γ-point phonons, permittivity and Born charges with their ground state (12 atoms, 96 k-points, further k-points of its own for the field's response): 1.8 min on 16 vCPUs (Intel Xeon).", "pydefect, finite-size charge corrections, 17 runs: 2 to 3 s each on 4 vCPUs (AMD EPYC), summing to 44 s.", "Its runs, timed or not, include those on the perfect crystal, and the semilocal search for the defect's structures."]}}